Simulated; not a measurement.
{"formula": "LaMo6Se4S4", "space_group": "P1", "property": "relaxed structure and formation energy", "method": {"name": "r²SCAN", "program": "dft", "known_error": "On compounds other than oxides and halides in our tests, it missed measured formation enthalpies by 0.06 eV per atom and volumes by 1.6% on average. Its competing phases and elements may have used any of our builds. Put on one zero, their energies agreed within 0.13 meV per atom in nine of ten, but about one magnetic run in fifty ended in another state."}, "notes": ["A learned potential took the relaxation's first steps, and DFT finished it. No distortion of lower symmetry was looked for, except any that an order of spins or orbitals brings, so the crystal may be unstable against one.", "The hull is built from a list of measured and predicted phases of these elements, in the same method. Most of those were relaxed by a learned potential and then loosely by DFT, which in a few left the potential's cell as it was.", "In our tests the cohesive energies of 22 transition metals missed by 0.4 eV per atom on average, and a compound carries its elements' errors in proportion.", "The states at the Fermi level are averaged over about 0.1 eV.", "A label such as Mo1 counts that element's sites, in the structure's order.", "Our list of phases has no other structure of this formula, so none was compared.", "The relaxed crystal is itself among the listed phases, one from the Materials Project."], "structure": {"cell": {"a": 6.68, "b": 6.694, "c": 6.743, "alpha": 90.34, "beta": 90.87, "gamma": 90.66}, "sites": [["La", "1a", 0, 0, 0], ["Mo", "1a", 0.2465, 0.5389, 0.577], ["Mo", "1a", 0.426, 0.2179, 0.441], ["Mo", "1a", 0.4502, 0.5598, 0.2389], ["Mo", "1a", 0.5684, 0.4029, 0.7585], ["Mo", "1a", 0.594, 0.7501, 0.5556], ["Mo", "1a", 0.7749, 0.4232, 0.4207], ["Se", "1a", 0.2551, 0.86, 0.3725], ["Se", "1a", 0.3908, 0.7375, 0.8774], ["Se", "1a", 0.6268, 0.2282, 0.1187], ["Se", "1a", 0.8938, 0.6112, 0.7531], ["S", "1a", 0.1351, 0.3591, 0.2638], ["S", "1a", 0.2513, 0.2265, 0.7492], ["S", "1a", 0.7443, 0.114, 0.6189], ["S", "1a", 0.7688, 0.7362, 0.2478]], "relaxed_in": "r²SCAN", "before_relaxation": {"source": "a calculated one from the Materials Project", "space_group": "P1", "cell": {"a": 6.699, "b": 6.705, "c": 6.769, "alpha": 90.24, "beta": 90.78, "gamma": 90.1}, "sites": [["La", "1a", 0, 0, 0], ["Mo", "1a", 0.2368, 0.5462, 0.5787], ["Mo", "1a", 0.423, 0.2217, 0.4432], ["Mo", "1a", 0.4445, 0.5681, 0.2366], ["Mo", "1a", 0.564, 0.4081, 0.7648], ["Mo", "1a", 0.5874, 0.7603, 0.5573], ["Mo", "1a", 0.7746, 0.4301, 0.4222], ["Se", "1a", 0.245, 0.8679, 0.3754], ["Se", "1a", 0.3821, 0.7453, 0.8774], ["Se", "1a", 0.6265, 0.2333, 0.1228], ["Se", "1a", 0.8856, 0.6162, 0.7579], ["S", "1a", 0.1341, 0.3676, 0.2638], ["S", "1a", 0.2481, 0.2337, 0.7531], ["S", "1a", 0.743, 0.1219, 0.6215], ["S", "1a", 0.761, 0.7441, 0.248]]}}, "values": {"formation_energy_eV_per_atom": -1.014, "energy_above_hull_meV_per_atom": 6, "cohesive_energy_eV_per_atom": 4.99, "band_gap_eV": 0.0, "states_at_fermi_level_per_eV_per_atom": 0.52, "unenhanced_sommerfeld_coefficient_mJ_per_K2_per_mol_of_atoms": 1.23, "density_g_per_cm3": 6.38, "volume_Å3_per_atom": 20.1, "magnetic_order": "none", "dimensions_of_bonding": 3, "is_polar": true, "nearest_neighbours_Å": {"Mo–S": 2.4, "Mo–Se": 2.56, "La–S": 2.83}, "neighbours": {"La": "4 S at 2.83 to 3.17 Å and 4 Se at 3.05 to 3.28 Å [LaS₄Se₄ cube]", "Mo1, Mo4 and Mo5": "2 S at 2.40 to 2.65 Å, 3 Se at 2.56 to 2.73 Å and 4 Mo at 2.63 to 2.71 Å", "Mo2": "3 S (1 at 2.40, 1 at 2.47 and 1 at 2.53 Å), 2 Se at 2.57 and 2.68 Å and 4 Mo at 2.63 to 2.70 Å", "Mo3": "2 S at 2.42 and 2.49 Å, 3 Se (1 at 2.57, 1 at 2.65 and 1 at 2.74 Å) and 4 Mo (1 at 2.64, 1 at 2.65 and 2 at 2.68 Å)", "Mo6": "3 S (1 at 2.40, 1 at 2.48 and 1 at 2.68 Å), 2 Se at 2.59 and 2.67 Å and 4 Mo at 2.65 to 2.70 Å", "Se1, Se2, Se3 and Se4": "4 Mo at 2.56 to 2.74 Å and 1 La at 3.05 to 3.28 Å", "S1 and S3": "4 Mo at 2.46 to 2.68 Å and 1 La at 3.10 to 3.17 Å", "S2 and S4": "3 Mo at 2.40 to 2.42 Å and 1 La at 2.83 to 2.89 Å"}, "lowest_mixture_of_other_formulas": [{"formula": "LaMo6Se6S2", "space_group": "R-3", "share_of_atoms": 0.667, "formation_energy_eV_per_atom": -0.971, "structure_is_from": "our own calculations"}, {"formula": "LaMo6S8", "space_group": "R-3", "share_of_atoms": 0.333, "formation_energy_eV_per_atom": -1.116, "structure_is_from": "the Materials Project"}], "energy_above_that_mixture_meV_per_atom": 6}, "notes_on_the_results": {"notes": ["Through its 4 Se and 4 S, La shares edges with 6 Mo, and corners with 18 Mo. Through their 3 Se and 2 S, Mo1 and Mo3 to Mo5 each share edges with 1 La and 5 Mo, and corners with 3 La and 4 Mo (Mo–Se/S–Mo 121 to 135°). Through their 2 Se and 3 S, Mo2 and Mo6 each share edges with 1 La and 5 Mo, and corners with 3 La and 4 Mo (Mo–S/Se–Mo 122 to 135°).", "The formation energy is relative to double hcp La, bcc Mo, trigonal Se and orthorhombic S₈.", "No lower state came from starting with parallel spins. The first, coarse run had moments, which died in the relaxation.", "Its Fermi level lies about 0.2 eV below a gap of about 1.0 eV, with 1 hole between them for every 15 atoms."]}, "run_times": {"relaxation_and_ground_state": ["The learned potential PET-MAD, first guess at the structure, which DFT may not use (15 atoms): 12 s on 4 vCPUs (Intel Xeon).", "r²SCAN single point, 5 runs (15 atoms): from 29 s (108 k-points, light settings) to 3.2 min (320 k-points) on 4 vCPUs, summing to 6.8 min.", "r²SCAN relaxation, 2 runs (15 atoms, 128 k-points, spin-polarised, 7 steps): 3.9 to 9.5 min each on 16 vCPUs (Intel Xeon).", "r²SCAN single point with band energies (15 atoms, 144 k-points, bands at 392 k-points): 1.8 min on 16 vCPUs (Intel Xeon).", "Together these used 4.5 vCPU-hours."]}}